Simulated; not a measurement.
{"formula": "Y3MgNi14", "space_group": "R3m", "property": "magnetic moments under pressure", "method": {"name": "r²SCAN, from cells of slightly less and more volume with the shape and atoms relaxed, at 0 K", "program": "dft", "known_error": "In our tests of r²SCAN on three strongly magnetic metals, the net moment's fall with pressure was within 12% of the measured one in two of them, but three times too small in YFe₂, and in 29 crystals whose d ln m/d ln V was 1 or more, another meta-GGA found no magnetic order in half, and typically differed by a factor of two in the rest."}, "caution": "The crystal's structure or ground state is in some doubt; see the notes after the results.", "values": {"log_moment_slope_with_log_volume": 2.07, "hydrostatic_bulk_modulus_GPa": 151}, "structure": {"cell": {"a": 4.86, "c": 35.54}, "sites": [["Y", "3a", 0, 0, 0], ["Y", "3a", 0, 0, 0.0997], ["Y", "3a", 0, 0, 0.2054], ["Mg", "3a", 0, 0, 0.2978], ["Ni", "3a", 0, 0, 0.4285], ["Ni", "3a", 0, 0, 0.539], ["Ni", "3a", 0, 0, 0.6501], ["Ni", "3a", 0, 0, 0.7617], ["Ni", "3a", 0, 0, 0.8727], ["Ni", "9b", 0.1657, 0.8343, 0.3737], ["Ni", "9b", 0.1668, 0.8332, 0.4841], ["Ni", "9b", 0.1668, 0.8332, 0.5944]], "relaxed_in": "r²SCAN", "starting_structure": "a guess, made by putting other elements into another crystal's structure, and relaxing or resizing it with learned potentials"}, "ground_state": {"method": "r²SCAN", "program": "dft", "energy_above_hull_meV_per_atom": 3, "magnetic_order": "ferromagnetic", "kind_of_order_is_decided_in_this_method": false}, "notes_on_the_results": {"notes": ["With 2% less and more volume (steps of 0.02 in ln V), and the shape and atoms relaxed, in the same magnetic order, the pressure changes by +3.16 and −2.88 GPa, which is a bulk modulus of 151 GPa. Each 1% of volume changes a by 0.34% and c by 0.32%.", "The integral of the spin density's size, which is 0.37 μB per atom, changes by −3.99% when squeezed and by +4.29% when stretched, so d ln m/d ln V is 2.07. The net moment changes by −0.153 and +0.167 μB per formula unit.", "The remaining notes are on the crystal's structure and ground state.", "The magnetic order is undecided, since the lowest states are too close to rank with confidence. DFT often gives a metal weak moments that the real one lacks, so this one's may not be real."]}, "run_times": {"this_property": ["r²SCAN relaxation in a fixed cell, 5 runs (18 atoms, 432 k-points, spin-polarised): from 70 s (3 steps) to 2.1 min (4 steps) on 16 vCPUs (Intel Xeon), summing to 8.1 min."]}}